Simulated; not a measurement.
{"formula": "Mg4ZnO5", "space_group": "C2/m", "property": "lattice thermal conductivity", "of": {"temperature_K": 600}, "method": {"name": "the phonons' Boltzmann equation with three-phonon, four-phonon and isotope scattering, and wave-like tunnelling between branches, on forces from r²SCAN", "program": "The DFT code, phono3py 4.13 and FourPhonon 1.3, with our own scripts for the force constants", "known_error": "In our test of r²SCAN near 300 K on 44 crystals that are bonded in three dimensions, it lay typically 13% above single crystals' measured values and 50% above polycrystals', and one in ten was off by a factor of 2."}, "notes": ["Mg and Zn are ordered here on sites with like surroundings, over which a real sample may mix them at random. The conductivity is the ordered model's. Scattering by disorder is left out, so the disordered alloy's may be several times lower, above all where it mixes unlike masses.", "The conductivity is a mean over directions, for the perfect lattice as it is at 0 K, whether or not that survives to this temperature.", "The force constants were fitted to the forces in 142 randomly displaced supercells, with Born charges found by perturbation theory with r²SCAN.", "The strongest bonds set the cubic forces' share, which says little of a loosely held atom.", "The carriers' medians are weighted by the heat that each mode carries, and that of the free path needn't be the product of the other two. These medians follow whichever modes still carry the heat, so more scattering can raise them.", "Branches are counted from the lowest at each wavevector.", "The phonons' mesh has 1,050 wavevectors, and a listed mode's share of the heat is that of all its equivalent wavevectors together. The modes nearest Γ also stand for the longer waves that the mesh misses, so their shares, and those of the lowest frequencies, depend on the mesh. The four-phonon rates are sampled at random, so the lifetime and share of a mode that is scattered mostly that way can be far off.", "Tunnelling between branches is in the conductivity, and is left out of the shares of the heat and of the medians.", "The grains' walls are taken to scatter every phonon. The values by axis within one grain have the bulk crystal's tunnelling.", "Wavevectors q are in the reciprocal axes of the conventional cell.", "The remaining notes are on the crystal's structure and ground state.", "The gap in r²SCAN is typically 20 to 30% too narrow, by our tests."], "values": {"conductivity_W_per_m_K": 7.8, "conductivity_by_axis_W_per_m_K": {"a": 7.5, "b": 9.9, "c": 6.8}, "principal_conductivities_W_per_m_K": [5.8, 7.7, 9.9], "isotopically_pure_conductivity_W_per_m_K": 7.9, "conductivity_in_100_nm_grains_W_per_m_K": 5.8, "conductivity_by_axis_within_one_100_nm_grain_W_per_m_K": {"a": 5.5, "b": 7.2, "c": 4.9}, "frequency_below_which_heat_is_carried_in_100_nm_grains_cm-1": {"50%": 213, "90%": 451}, "percent_of_heat_by_the_lowest_three_branches_in_100_nm_grains": 47, "lattice_thermal_diffusivity_mm2_per_s": 1.9, "isochoric_heat_capacity_MJ_per_m3_K": 4.1, "heat_carriers": {"median_free_path_nm": 16, "median_speed_km_per_s": 4.8, "median_lifetime_ps": 3.0, "percent_of_heat_capacity_that_carries_half_the_heat": 0.53}, "frequency_below_which_heat_is_carried_cm-1": {"50%": 104, "90%": 418}, "percent_of_heat_by_frequency_cm-1": {"0 to 50": 16, "50 to 100": 33, "100 to 150": 12, "150 to 200": 3, "200 to 250": 5, "250 to 300": 9, "300 to 350": 6, "350 to 400": 4, "400 to 450": 4, "450 to 500": 4, "over 500": 3}, "percent_of_heat_by_branch": {"1": 11, "2": 36, "3": 15, "4": 3, "5": 3, "6": 3, "7 to 30": 29}, "modes_that_carry_the_most_heat": [{"branch": 2, "at": "q = (0, 1/15, 0)", "equivalent_wavevectors": 2, "frequency_cm-1": 43, "speed_km_per_s": 5.7, "lifetime_ps": 91, "percent_of_heat": 7.2}, {"branch": 2, "at": "q = (1/5, 0, −1/7)", "equivalent_wavevectors": 2, "frequency_cm-1": 44, "speed_km_per_s": 5.6, "lifetime_ps": 66, "percent_of_heat": 4.7}, {"branch": 2, "at": "q = (1/5, 1/15, −1/7)", "equivalent_wavevectors": 4, "frequency_cm-1": 60, "speed_km_per_s": 5.4, "lifetime_ps": 36, "percent_of_heat": 4.2}, {"branch": 1, "at": "q = (1/5, 1/15, −1/7)", "equivalent_wavevectors": 4, "frequency_cm-1": 60, "speed_km_per_s": 5.3, "lifetime_ps": 26, "percent_of_heat": 2.9}, {"branch": 3, "at": "q = (1/5, 0, 0)", "equivalent_wavevectors": 2, "frequency_cm-1": 69, "speed_km_per_s": 8.8, "lifetime_ps": 13, "percent_of_heat": 2.2}, {"branch": 3, "at": "q = (1/5, 0, −1/7)", "equivalent_wavevectors": 2, "frequency_cm-1": 68, "speed_km_per_s": 8.6, "lifetime_ps": 12, "percent_of_heat": 2.0}, {"branch": 3, "at": "q = (0, 1/15, 0)", "equivalent_wavevectors": 2, "frequency_cm-1": 65, "speed_km_per_s": 8.4, "lifetime_ps": 11, "percent_of_heat": 1.9}, {"branch": 2, "at": "q = (1/5, 1/15, 0)", "equivalent_wavevectors": 4, "frequency_cm-1": 59, "speed_km_per_s": 5.4, "lifetime_ps": 16, "percent_of_heat": 1.9}], "heat_capacity_weighted_anharmonic_linewidth_percent_of_frequency": 3.5, "cubic_forces_at_classical_thermal_displacements_percent_of_harmonic": 19, "four_phonon_percent_of_heat_carrying_phonons_scattering": 17, "tunnelling_percent_of_conductivity": 14}, "structure": {"cell": {"a": 9.89, "b": 2.984, "c": 7.304, "beta": 119.53}, "sites": [["Mg", "4i", 0.2017, 0, 0.7996], ["Mg", "4i", 0.4016, 0, 0.602], ["Zn", "2a", 0, 0, 0], ["O", "2c", 0, 0, 0.5], ["O", "4i", 0.2013, 0, 0.303], ["O", "4i", 0.3974, 0, 0.1022]], "relaxed_in": "r²SCAN", "starting_structure": "a calculated one from the Alexandria database"}, "ground_state": {"method": "r²SCAN", "program": "dft", "energy_above_hull_meV_per_atom": 18, "magnetic_order": "none"}, "notes_on_the_results": {"notes": ["The direction of the lowest principal value lies 17° from the normal to a and b.", "The conductivity would be 20% higher without four-phonon scattering, and unchanged in the relaxation-time approximation.", "Our own correction for the longest sound waves, which phono3py's mesh samples poorly, gives 13% of the conductivity.", "Tunnelling isn't calculated again for the mean values without four-phonon scattering, with one isotope of each element and in grains, but is held at 1.1 W/(m K).", "By the fitted force constants, the lowest optical mode at Γ is 150 cm⁻¹, moving the atoms mostly along b, with 72% of its kinetic energy on Zn, 17% on Mg and 11% on O; and the lowest mode of the waves that double the cell, at q = (0, 0, 1/2), is 110 cm⁻¹, moving the atoms mostly along b, with 84% of its kinetic energy on Zn.", "A separate calculation of its harmonic spectrum, by frozen waves, found no imaginary mode at its own wavevectors."]}, "run_times": {"this_property": ["Drawing of randomly displaced supercells: 2 s on 4 vCPUs (AMD EPYC).", "r²SCAN single point, 134 runs: from 7 s (30 atoms, 2×2×2 k-mesh) to 24 s (50 atoms, 8 k-points) on 4 vCPUs (AMD EPYC), summing to 31 min.", "r²SCAN single point, 12 runs (50 atoms): from 7 s (12 k-points) to 20 s (18 k-points) on 16 vCPUs (AMD EPYC), summing to 2.2 min.", "r²SCAN DFPT permittivity and Born charges with their ground state (10 atoms, 108 k-points, further k-points of its own for the field's response): 9 s on 16 vCPUs (AMD EPYC).", "phono3py and FourPhonon, phonon Boltzmann transport with three-phonon scattering and randomly sampled four-phonon processes, after a fit of force constants to given forces (10 atoms, 1,050 three-phonon q-points): 7.4 min on 16 vCPUs (Intel Xeon).", "Together these used 4.7 vCPU-hours."]}}